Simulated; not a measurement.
{"fragment": "Ta(CH3OH)(CH3O)4(NH)", "formula": "TaC5H17NO5", "face": "ε-TaN(10-11)", "about": "Part of a network of reactions for the thermal atomic layer deposition of TaN on itself. The slab was cut from the crystal at rev-vdW-DF2's lattice (a = 5.210, c = 2.913 Å), and is 9.2 Å thick, with its lowest 58% of atoms held and N outermost. In rev-vdW-DF2 it had the lowest surface energy of 12 endings with the film's own formula, of 4 low-index faces that aren't polar, each in its smallest cell. In rev-vdW-DF2's tests of this slab with Cl, CO and an adatom, a finer k-mesh than the energies' moved an energy of adsorption by up to 0.02 eV (0.7%), a wider cell (where the site was the same) by 0.006 eV (0.3%), and more held layers by 0.03 eV (1.1%), where the percentages are of those energies' mean size. Vibrations are taken on a rigid slab, so by the reduced mass the stretch of a bond to one of its N, other than H's, can be a quarter or more too low. The film is taken to be this form of the crystal, though it may grow in another, or be amorphous.", "method": "Plane-wave PAW DFT. rev-vdW-DF2 made the structures and vibrations, from starts that learned potentials proposed, and r²SCAN+rVV10, optB88-vdW and RPBE are single points on those structures. optB88-vdW is close kin to rev-vdW-DF2, so their agreement shows little, and RPBE has no dispersion, so it binds large fragments too weakly. A star marks what is adsorbed. Each fragment is alone in its cell on a clean face, where a film that grows is crowded and rough. Energies are electronic, with no zero-point energy unless they say so. The slab is Ta84N84, with its lowest 98 atoms held, in a cell of 1.96 nm² by 27.5 Å, with a dipole correction. Its k-mesh is 2×2 shifted for structures and 2×2 shifted for energies, which are extrapolated from a Gaussian smearing of 0.2 eV. Each energy had a search for lower electronic states. rev-vdW-DF2's also tested for a magnet, and the other methods have spin only where it found one. Free molecules and solids were relaxed in rev-vdW-DF2 too, in cells and meshes of their own, and each method has one cutoff for them and the slab. Atoms count as bonded within 1.22 times the sum of their covalent radii plus 0.1 Å, and hollows of different stacking aren't told apart. Wavenumbers are with the slab held still, so by the reduced mass the stretch of a bond to one of its atoms is too low, by up to about half where that atom is much the lighter.", "search": "The learned potential PET-MAD relaxed 112 starts, which were made by docking it at random sites. It then tried 96 changes to the lowest. Another learned potential relaxed 144 more starts. DFT relaxed 4 of the proposed structures.", "known_errors": ["Against 9 binding energies of H, O and small molecules on Ru, Rh and Ir, derived from measurements, the mean absolute error was 0.33 eV (29% of the mean size) in rev-vdW-DF2, 0.49 (43%) in r²SCAN+rVV10, 0.33 (29%) in optB88-vdW and 0.29 (25%) in RPBE. In rev-vdW-DF2, all of them were too strong. RPBE's error is mostly that of NH₃ and two alkanes, which it binds too weakly or not at all. In rev-vdW-DF2, 7 differences between them of over 0.2 eV (0.61 on average) were 25% off, and 100% had the right sign. So rev-vdW-DF2 missed our pass mark (0.2 eV and 25%, with differences under 50% off and 85% right in sign). Trends between faces are barely tested. No measured case had a halogen, a precursor or a large ligand, or was on Mo or a compound.", "In all 26 whole reactions that were checked against tabulated enthalpies (of metal halides, carbonyls and RuO₄), all four methods put the way from the gaseous precursor to the film too far uphill, by a mean 1.6 to 1.9 eV a molecule (47% to 57% of the mean size). Their spread doesn't show this error, and how it's shared among the steps is unknown.", "A random 75 early fragments were searched again, about three times as hard and from another seed. In rev-vdW-DF2 that found a state over 0.1 eV lower (3% of a mean formation energy) in 6 of them, by at most 0.8 eV. The larger ones among them had had about 50 to 65 starts on PET-MAD, where later ones have 112."], "first_starts_that_became_something_else_on_PET-MAD": {"Ta(CH3OH)(CH3O)3(NH)* + CH3O*": 21, "Ta(CH3O)4(NH)* + CH3OH*": 18, "Ta(CH3O)3(NH)* + CH3OH* + CH3O*": 8, "Ta(CH3OH)(CH3O)2(NH)* + 2 CH3O*": 5, "others": 13}, "formation_energy_eV": {"reaction": "Ta(solid) + 5 CH4(g) + 5 H2O(g) + NH3(g) → Ta(CH3OH)(CH3O)4(NH)* + 8 H2(g)", "rev-vdW-DF2": -2.42, "r²SCAN+rVV10": -2.64, "optB88-vdW": -3.17, "RPBE": 2.04, "range": "5.21 eV, 203% of their mean size (0.75 eV without RPBE)", "signs": "differ, but only by RPBE's"}, "in_rev-vdW-DF2": {"bonded": "Ta to 4 Ta; O to 1 Ta (×3); N to 2 Ta", "bonds_to_the_slab_Å": {"Ta1–Ta(s)": [3.04, 3.27, 3.35, 3.41], "O12–Ta(s)": [2.16], "O17–Ta(s)": [2.13], "O22–Ta(s)": [2.24], "N28–Ta(s)": [2.07, 2.16]}, "own_bonds_Å": {"Ta1–O6": 2.3, "C2–O6": 1.44, "Ta1–O12": 2.01, "C8–O12": 1.43, "Ta1–O17": 2.17, "C13–O17": 1.44, "Ta1–O22": 2.13, "C18–O22": 1.43, "Ta1–O27": 1.98, "C23–O27": 1.42, "Ta1–N28": 2.01}, "bader_charge_e": -1.21, "bader_charges_e": {"Ta1": 2.31, "C2": 0.47, "O6": -1.12, "C8": 0.47, "O12": -1.15, "C13": 0.47, "O17": -1.17, "C18": 0.48, "O22": -1.17, "C23": 0.49, "O27": -1.13, "N28": -1.39}, "work_function_eV": {"clean": 4.27, "with_it": 3.08}, "d_band_centre_of_the_bonded_atoms_when_clean_eV": 0.9, "largest_move_of_a_slab_atom_Å": 0.21, "wavenumbers_cm-1": "52 71 75 83 90 96 104 110 115 121 131 144 150 163 171 174 189 206 218 228 244 255 272 283 313 324 330 336 364 380 412 451 495 528 545 581 665 743 991 993 1009 1010 1024 1045 1071 1111 1125 1128 1130 1137 1140 1145 1147 1149 1269 1401 1406 1408 1413 1416 1423 1425 1431 1437 1438 1441 1443 1447 1454 1457 2882 2899 2907 2912 2947 2948 2973 2979 2980 2984 2990 2995 3013 3016 3067 3304 3457", "poses_and_their_eV_above_it_on_the_structures_mesh": [["Ta to 4 Ta; O to 1 Ta (×3); N to 2 Ta", 0.0], ["Ta to 2 N and 3 Ta; O to 1 Ta (×3); C to 1 Ta; H to 1 Ta; N to 2 Ta", 0.05], ["Ta to 1 N and 2 Ta; O to 1 Ta (×2); N to 2 Ta", 0.43]], "structure_Å": "Ta1 0.00 0.00 1.69; C2 -1.59 -0.99 4.73; H3 -2.35 -1.45 4.09; H4 -1.20 -1.73 5.44; H5 -2.04 -0.15 5.28; O6 -0.54 -0.53 3.87; H7 0.09 0.10 4.29; C8 -0.97 -2.94 2.07; H9 -1.98 -3.40 2.08; H10 -0.61 -2.80 3.10; H11 -0.28 -3.60 1.54; O12 -1.05 -1.68 1.40; C13 2.55 -1.69 2.62; H14 3.02 -2.68 2.50; H15 3.32 -0.91 2.51; H16 2.09 -1.62 3.62; O17 1.53 -1.54 1.62; C18 -3.05 0.88 2.30; H19 -3.79 1.62 1.98; H20 -3.41 -0.13 2.03; H21 -2.93 0.97 3.40; O22 -1.80 1.14 1.67; C23 2.24 1.87 2.92; H24 2.90 1.74 3.79; H25 2.84 1.73 2.00; H26 1.85 2.90 2.94; O27 1.18 0.93 2.98; N28 0.35 1.61 0.55; H29 0.70 2.42 1.08; Ta(s) 1.26 1.06 -1.23; Ta(s) -1.26 -1.34 -0.72; Ta(s) 2.08 -1.66 -0.44; Ta(s) -1.56 1.98 -0.39"}, "doubts": ["Some of these results are doubtful; see the notes after them."], "notes_on_the_results": {"doubts": ["In DFT 1 of its 4 starts didn't stay whole, and the lowest of those became Ta(CH3O)5(NH)* + H*, so this minimum may be a high and short-lived one, whose energy is no guide to how strongly the face binds it."]}, "run_times": ["a search for a fragment's poses with the learned potential PET-MAD (197 atoms): 2,383 s on 16 vCPUs (AMD EPYC).", "relaxations with a learned potential, and not DFT (197 atoms): 55 s on one shared H100.", "rev-vdW-DF2 relaxation of a slab, 5 runs (168 to 197 atoms): 202 to 4,621 s each on 16 vCPUs (AMD EPYC, Intel Xeon).", "a run of the DFT code that needed more memory, 3 runs (168 to 197 atoms): 312 to 640 s each on 16 vCPUs (AMD EPYC, Intel Xeon).", "rev-vdW-DF2 single point on a slab, with a search for lower electronic states, 3 runs (168 to 197 atoms): 890 to 2,460 s each on 32 vCPUs (AMD EPYC, Intel Xeon).", "r²SCAN+rVV10 single point on a slab, with a search for lower electronic states, 2 runs (168 to 197 atoms): 1,000 to 1,713 s each on 16 vCPUs (Intel Xeon).", "optB88-vdW single point on a slab, with a search for lower electronic states, 2 runs (168 to 197 atoms): 496 to 830 s each on 16 vCPUs (Intel Xeon).", "RPBE single point on a slab, with a search for lower electronic states, 2 runs (168 to 197 atoms): 284 to 431 s each on 16 vCPUs (AMD EPYC, Intel Xeon).", "rev-vdW-DF2 single point on a slab, with a search for lower electronic states (168 atoms): 192 s on 16 vCPUs (AMD EPYC).", "rev-vdW-DF2 force constants of an adsorbate by finite differences in the DFT code, 5 runs (197 atoms): 3,979 to 21,224 s each on 16 vCPUs (AMD EPYC, Intel Xeon)."]}